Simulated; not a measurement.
{"formula": "K2MgSnSe4", "space_group": "I-42m", "property": "band gap", "method": {"name": "HSE06, without phonons or spin–orbit coupling, but for the values that name the coupling", "program": "dft", "known_error": "In our tests on 150 semiconductors to which it gave 1 to 4 eV, HSE06 missed the measured gap by 0.3 eV on average, and was up to about 1 eV too narrow in ionic ones."}, "notes": ["HSE06's band edges were sought on its k-mesh, at points where the ground state's bands lie at or near their edges, and where its own levels pointed to a narrower gap. So a place that symmetry doesn't fix is usually taken from those bands, and is only rough.", "The change that spin–orbit coupling makes to the gap is from HSE06 made self-consistent with it.", "In our tests on 16 gaps under 4 eV, HSE06 with the coupling was 0.2 eV narrower than measured on average, and it can be 1 eV narrower in an ionic crystal.", "Coordinates of k are in the reciprocal axes of the conventional cell."], "values": {"band_gap_eV": 2.94, "gap_type": "indirect", "valence_top_at": "near k = (0.2, 0.2, 0)", "conduction_bottom_at": "Γ", "least_direct_gap_eV": 2.99, "least_direct_gap_at": "Γ", "band_gap_with_spin_orbit_eV": 2.85, "gap_type_with_spin_orbit": "direct, or nearly so", "least_direct_gap_with_spin_orbit_eV": 2.85}, "structure": {"cell": {"a": 8.037, "c": 6.811}, "sites": [["K", "4c", 0, 0.5, 0], ["Mg", "2a", 0, 0, 0], ["Sn", "2b", 0, 0, 0.5], ["Se", "8i", 0.1709, 0.1709, 0.2582]], "relaxed_in": "r²SCAN+rVV10", "starting_structure": "a calculated one, made by putting other elements into a structure from the Materials Project or the Crystallography Open Database and relaxing it with the learned potential PET-OMat"}, "ground_state": {"method": "r²SCAN+rVV10", "program": "dft", "energy_above_hull_meV_per_atom": 0, "band_gap_eV": 2.46, "band_gap_with_spin_orbit_eV": 2.38, "magnetic_order": "none"}, "notes_on_the_results": {"notes": ["At their nearest, the two edges' k-points lie 0.22 Å⁻¹ apart."]}, "run_times": {"this_property": ["HSE06 single point with band energies, 2 runs (8 atoms): 19 s (3×3×3 k-mesh, bands at 1 k-point) and 64 s (45 k-points, bands at 7 k-points) on 16 vCPUs (Intel Xeon).", "HSE06+SOC single point with band energies (8 atoms, 3×3×3 k-mesh, bands at 1 k-point): 82 s on 16 vCPUs (Intel Xeon).", "Together these used 44 vCPU-minutes."]}}